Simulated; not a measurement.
{"formula": "Rb2TcS3", "space_group": "C2/m", "property": "band gap", "method": {"name": "HSE06, without phonons or spin–orbit coupling", "program": "dft", "known_error": "In our one test on a magnet of a 4d or 5d metal HSE06's gap was about 2 eV wider than the measured one, and in 44 magnetic insulators of 3d metals it missed by 0.7 eV on average."}, "notes": ["Whether the gap is direct is judged in the zone of the magnetic cell, which is twice as large as the crystal's primitive cell and folds its bands.", "The remaining notes are on the crystal's structure and ground state.", "r²SCAN+rVV10 can choose the wrong magnetic order, or give one to a crystal that really has none."], "caution": "Some of these results are doubtful; see the notes after them.", "structure": {"cell": {"a": 13.234, "b": 6.865, "c": 9.607, "beta": 124.81}, "sites": [["Rb", "4i", 0.0842, 0, 0.3646], ["Rb", "4i", 0.2957, 0, 0.1844], ["Tc", "4i", 0.3914, 0, 0.8299], ["S", "4g", 0, 0.24, 0], ["S", "4i", 0.2051, 0, 0.7764], ["S", "4i", 0.3913, 0, 0.5998]], "relaxed_in": "r²SCAN+rVV10", "starting_structure": "a calculated one from the Open Quantum Materials Database"}, "values": {"band_gap_eV": 0.97, "gap_type": "indirect", "least_direct_gap_eV": 1.01}, "ground_state": {"method": "r²SCAN+rVV10", "program": "dft", "energy_above_hull_meV_per_atom": 82, "band_gap_eV": 0.34, "magnetic_order": "antiferromagnetic"}, "notes_on_the_results": {"notes": ["HSE06 can hold up moments and open a false gap in a compound of a 4d or 5d metal that is really a metal, as many ruthenates and molybdates are."]}, "run_times": {"this_property": ["HSE06 single point with band energies (24 atoms, 12 k-points, bands at 4 k-points, spin-polarised): 57 s on 32 vCPUs (Intel Xeon).", "PBEsol+U single point (24 atoms, 6 k-points, spin-polarised): 15 s on 4 vCPUs (Intel Xeon).", "PBEsol+U single point (24 atoms, 6 k-points, spin-polarised): 9 s on 16 vCPUs (Intel Xeon).", "PBEsol+U search for the lowest filling of the orbitals (24 atoms, 6 k-points, spin-polarised, light settings): 41 s on 4 vCPUs (Intel Xeon).", "HSE06 single point with band energies (24 atoms, 12 k-points, bands at 4 k-points, spin-polarised): 14 min on 32 vCPUs (Intel Xeon).", "Together these used 7.9 vCPU-hours."]}}